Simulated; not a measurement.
{"formula": "Ca2PdZn", "space_group": "P4/mmm", "property": "relaxed structure and formation energy", "method": {"name": "r²SCAN", "program": "dft", "known_error": "On alloys and other crystals with few anions or none in our tests, it missed measured formation enthalpies by 0.05 eV per atom and volumes by 1.5% on average. Its competing phases and elements may have used any of our builds. Put on one zero, their energies agreed within 0.13 meV per atom in nine of ten, but about one magnetic run in fifty ended in another state."}, "notes": ["A learned potential took the relaxation's first steps, and DFT finished it. No distortion of lower symmetry was looked for, except any that an order of spins or orbitals brings, so the crystal may be unstable against one.", "The hull is built from a list of measured and predicted phases of these elements, in the same method. Most of those were relaxed by a learned potential and then loosely by DFT, which in a few left the potential's cell as it was.", "In our tests the cohesive energies of 22 transition metals missed by 0.4 eV per atom on average, and a compound carries its elements' errors in proportion.", "The states at the Fermi level are averaged over about 0.1 eV.", "The formation energy is relative to fcc Ca, fcc Pd (ferromagnetic in r²SCAN, unlike the real metal; the moments lower that metal by about 10 meV per Pd atom) and hcp Zn."], "values": {"formation_energy_eV_per_atom": -0.423, "energy_above_hull_meV_per_atom": 97, "cohesive_energy_eV_per_atom": 2.86, "band_gap_eV": 0.0, "states_at_fermi_level_per_eV_per_atom": 0.63, "unenhanced_sommerfeld_coefficient_mJ_per_K2_per_mol_of_atoms": 1.49, "density_g_per_cm3": 4.59, "volume_Å3_per_atom": 22.79, "magnetic_order": "none", "dimensions_of_bonding": 3, "is_polar": false, "nearest_neighbours_Å": {"Ca–Pd": 3.09, "Ca–Zn": 3.09}, "neighbours": {"Ca": "4 Pd at 3.09 Å, 4 Zn at 3.09 Å and 6 Ca (4 at 3.54 and 2 at 3.63 Å)", "Pd": "8 Ca at 3.09 Å, 4 Zn at 3.54 Å and 2 Pd at 3.63 Å", "Zn": "8 Ca at 3.09 Å"}, "shortest_distances_of_other_pairs_Å": {"Zn–Zn": 3.63}, "lowest_mixture_of_other_formulas": [{"formula": "Ca3Pd2Zn2", "space_group": "Pbcm", "share_of_atoms": 0.583, "formation_energy_eV_per_atom": -0.583, "structure_is_by_analogy": true}, {"formula": "Ca5Pd2", "space_group": "C2/c", "share_of_atoms": 0.292, "formation_energy_eV_per_atom": -0.484, "structure_is_from": "the Materials Project"}, {"formula": "CaZn2", "space_group": "Imma", "share_of_atoms": 0.125, "formation_energy_eV_per_atom": -0.318, "structure_is_from": "the Materials Project"}], "energy_above_that_mixture_meV_per_atom": 97}, "structure": {"cell": {"a": 5.013, "c": 3.628}, "sites": [["Ca", "2e", 0, 0.5, 0.5], ["Pd", "1a", 0, 0, 0], ["Zn", "1c", 0.5, 0.5, 0]], "relaxed_in": "r²SCAN", "before_relaxation": {"source": "a calculated one from the Alexandria database", "space_group": "P4/mmm", "cell": {"a": 5.035, "c": 3.672}, "sites": [["Ca", "2e", 0, 0.5, 0.5], ["Pd", "1a", 0, 0, 0], ["Zn", "1c", 0.5, 0.5, 0]]}}, "notes_on_the_results": {"notes": ["Another structure of this formula, one from OQMD in space group P2_1/m, lies 96 meV per atom below the crystal. That structure has a formation energy of −0.520 eV per atom and 24.9 Å³ per atom, and is listed with 8 atoms in its primitive cell. On its own mesh of k-points, that structure's gap is zero in r²SCAN.", "No lower state came from starting with parallel or opposed spins."]}, "run_times": {"relaxation_and_ground_state": ["The learned potential PET-MAD, first guess at the structure, which DFT may not use (4 atoms): 17 s on 4 vCPUs (AMD EPYC).", "r²SCAN single point, 11 runs: from 5 s (4 atoms, 384 k-points, light settings) to 22 s (8 atoms, 180 k-points, spin-polarised, light settings) on 4 vCPUs (Intel Xeon), summing to 2.1 min.", "r²SCAN relaxation (4 atoms, 432 k-points, 4 steps): 12 s on 4 vCPUs (Intel Xeon).", "r²SCAN relaxation (4 atoms, 2,304 k-points, 5 steps): 19 s on 16 vCPUs (Intel Xeon).", "r²SCAN single point with band energies (4 atoms, 448 k-points, bands at 228 k-points): 12 s on 4 vCPUs (Intel Xeon).", "Together these used 16 vCPU-minutes."]}}